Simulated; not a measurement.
{"formula": "NiTa2O6", "space_group": "P4_2/mnm", "property": "relaxed structure and ground state", "method": {"name": "vdW-DF-cx", "program": "VASP 6.6.1", "in_general": "The crystal is relaxed with density functional theory in VASP, a plane-wave PAW code, using vdW-DF-cx, a nonlocal van der Waals functional, with spin. DFT starts from a learned potential's guess (PET-MAD or PET-OMat) where that lies near the starting structure, and from the starting structure too where the guess goes far. A few collinear magnetic orders are tried wherever a moment survives, and the relaxation keeps the starting symmetry unless such an order lowers it. All this is at 0 K, for perfectly ordered crystals, without zero-point energy, spin–orbit coupling or a Hubbard U. VASP gives the energies, forces and stresses, and our own optimiser moves the atoms and the cell, with the stress corrected for the finite cutoff.", "caveats": ["This functional's exchange is a GGA's, which makes a magnetic insulator's gap far too narrow, or closes it. In our test rev-vdW-DF2 gave NiCl₂ 1.0 eV, where HSE06 gave 4.2."]}, "notes": ["This functional's exchange is a GGA's, which makes a magnetic insulator's gap far too narrow, or closes it. In our test rev-vdW-DF2 gave NiCl₂ 1.0 eV, where HSE06 gave 4.2."], "values": {"volume_Å3_per_atom": 11.25, "density_g_per_cm3": 8.47, "formation_energy_eV_per_atom": -2.443, "band_gap_eV": 1.3, "least_direct_gap_eV": 1.33, "magnetic_order": "antiferromagnetic", "net_spin_moment_μB_per_formula_unit": 0.0, "largest_atomic_spin_moment_μB": 1.52}, "structure": {"cell": {"a": 4.733, "c": 9.041}, "sites": [["Ni", "2a", 0, 0, 0], ["Ta", "4e", 0, 0, 0.331], ["O", "4f", 0.3075, 0.3075, 0], ["O", "8j", 0.2973, 0.2973, 0.3277]], "relaxed_in": "vdW-DF-cx", "starting_structure": "a measured one from the Crystallography Open Database", "before_relaxation": {"space_group": "P4_2/mnm", "cell": {"a": 4.722, "c": 9.15}, "sites": [["Ni", "2a", 0, 0, 0], ["Ta", "4e", 0, 0, 0.3316], ["O", "4f", 0.307, 0.307, 0], ["O", "8j", 0.297, 0.297, 0.327]]}}, "measured": ["Measured at an unlisted temperature: a = 4.722 Å and c = 9.150 Å (Müller-Buschbaum and Wichmann, Zeitschrift für anorganische und allgemeine Chemie, 1986; COD 2002356). The relaxed volume is 0.7% smaller. In the measured cell, the relaxed fractional coordinates put every atom within 0.01 Å of its measured place."], "notes_on_the_results": {"notes": ["Relaxed NiTa₂O₆: space group P4_2/mnm, 18 atoms in the primitive cell, 11.25 Å³ per atom, 8.47 g/cm³", "Neighbours: Ni has 6 O (2 at 2.06 and 4 at 2.07 Å) [NiO₆ octahedron, angles 82 to 98°]. Ta has 6 O (2 at 1.97, 2 at 1.99 and 2 at 2.00 Å) [TaO₆ octahedron, angles 80 to 96°]. O1 has 2 Ta at 2.00 Å and 1 Ni at 2.06 Å. O2 has 2 Ta at 1.97 and 1.99 Å and 1 Ni at 2.07 Å. The shortest Ni–Ta distance is 2.99 Å and Ta–Ta 3.06 Å.", "Formation energy: −2.443 eV per atom, from ferromagnetic fcc Ni (space group Fm-3m), bcc Ta (space group Im-3m) and O₂ molecules.", "Magnetism: antiferromagnetic, with no net moment. Spins are opposed in half of the Ni–Ni pairs at 4.73 Å and in half at 5.62 Å. The spins form (100) layers 2.4 Å apart, two up and two down. The moments within atomic spheres, whose radii are about 0.4 of each atom's shortest bond and so grow with it, are Ni ±1.52, O1 ±0.03, O2 ±0.05 μB.", "This is the lowest state found from six collinear starts. On the structure relaxed from parallel spins, rougher runs with fewer k-points give the states these energies in meV per Ni, by the share of Ni–Ni pairs that are opposed: this order (half at 4.73 Å and half at 5.62 Å), −18.4; none at 4.73 Å and all at 5.62 Å, −1.3; none at 4.73 Å and half at 5.62 Å, −1.0; parallel, 0; all at 4.73 Å and half at 5.62 Å, +0.2. With the full k-points, and relaxed only where that promised a gain, this state lies 18.0 meV per Ni below parallel spins. Relaxing this order promised next to no gain, so its structure is the one to which the parallel start relaxed. The list leaves out the state without moments, which lies at +764.", "Band gap (vdW-DF-cx): 1.30 eV, indirect. The least direct gap is 1.33 eV. That is in the zone of the magnetic cell, which is twice as large as the crystal's primitive cell and folds its bands."]}, "run_times": {"this_calculation": ["VASP, vdW-DF-cx single point, 12 runs: from 78 s (18 atoms, 32 k-points, spin-polarised, light settings) to 14 min (36 atoms, 64 k-points, spin-polarised) on 32 vCPUs, summing to 51 min.", "The learned potential PET-OMat, finite-difference Hessian to precondition DFT's relaxation (18 atoms): 11 s on 4 vCPUs (Intel Xeon).", "VASP, vdW-DF-cx relaxation (18 atoms, 75 k-points, spin-polarised, 5 steps): 6.2 min on 32 vCPUs (AMD EPYC).", "VASP, vdW-DF-cx single point with band energies (36 atoms, 64 k-points, bands at 105 k-points, spin-polarised): 59 min on 32 vCPUs (AMD EPYC).", "Together these used 62 vCPU-hours."]}}